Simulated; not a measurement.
{"formula": "KPbBeBr5", "space_group": "C2/c", "property": "Bader charges", "method": {"name": "r²SCAN+rVV10, with Bader's analysis of the density", "program": "our DFT code", "known_error": "In our tests on over 100 crystals, our DFT code's and VASP's mean charges of an element differed by 0.01 e in the median, and by about 0.3 e at most, in perchlorates, where our DFT code's match a calculation with all the electrons."}, "notes": ["Sites are numbered by element in the order of the structure's list, and are given only where an element's atoms differ by 0.05 e or more.", "A Bader charge is not an oxidation state: in a salt it's usually smaller, and in an alloy it also counts how the atoms share the space.", "Our own script averages the atoms' charges, and gives any maximum of the density on a bond between two like atoms of a non-metal or metalloid to those atoms.", "The values leave out spin–orbit coupling.", "The remaining notes are on the crystal's structure and ground state.", "Without spin–orbit coupling, the gap in r²SCAN+rVV10 of a halide of Tl or Pb is typically about 10% too narrow.", "With spin–orbit coupling a gap in r²SCAN+rVV10 is usually too narrow, so it needn't be nearer the real one than the gap without."], "structure": {"cell": {"a": 9.27, "b": 12.36, "c": 10.132, "beta": 114.6}, "sites": [["K", "4e", 0, 0.3659, 0.25], ["Pb", "4a", 0, 0, 0], ["Be", "4e", 0, 0.6876, 0.25], ["Br", "4e", 0, 0.1128, 0.25], ["Br", "8f", 0.1306, 0.2137, 0.6566], ["Br", "8f", 0.1611, 0.4157, 0.9305]], "relaxed_in": "r²SCAN+rVV10", "starting_structure": "a calculated one from the Alexandria database"}, "values": {"mean_charges_e": {"K": 0.87, "Pb": 1.22, "Be": 1.69, "Br": -0.75}, "charges_of_unlike_sites_e": {"Br1": -0.64, "Br2": -0.78, "Br3": -0.78}, "mean_basin_volumes_Å3": {"K": 23.5, "Pb": 25.4, "Be": 2.2, "Br": 41.7}}, "ground_state": {"method": "r²SCAN+rVV10", "program": "our DFT code", "energy_above_hull_meV_per_atom": 57, "magnetic_order": "none"}, "run_times": {"this_property": ["Our DFT code, r²SCAN+rVV10 single point with Bader charges (16 atoms, 84 k-points): 16 s on 16 vCPUs (Intel Xeon)."]}}